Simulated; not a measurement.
{"formula": "Ge2W9O27", "space_group": "Cm", "property": "relaxed structure and formation energy", "method": {"name": "r²SCAN+U (U = 3 eV on W)", "program": "dft", "known_error": "On oxides and halides with a U in our tests, it missed measured formation enthalpies by 0.03 eV per atom and volumes by 1% on average. Its competing phases and elements may have used any of our builds. Put on one zero, their energies agreed within 0.13 meV per atom in nine of ten, but about one magnetic run in fifty ended in another state."}, "notes": ["A learned potential took the relaxation's first steps, and DFT finished it. No distortion of lower symmetry was looked for, except any that an order of spins or orbitals brings, so the crystal may be unstable against one.", "The values with spin–orbit coupling rest on a further run, with no atom moved and the spins started along c. All the others leave it out.", "The hull is built from a list of measured and predicted phases of these elements, in the same method. Most of those were relaxed by a learned potential and then loosely by DFT, which in a few left the potential's cell as it was.", "The energies of the metals with a U, and of O₂, F₂ and Cl₂, each have a shift that is fitted to measured formation enthalpies.", "The states at the Fermi level are averaged over about 0.1 eV.", "A label such as Ge1 counts that element's sites, in the structure's order.", "The formation energy is relative to diamond Ge, W's fitted energy and O₂'s fitted energy.", "The formation energy isn't corrected for spin–orbit coupling.", "The magnetic orders were compared without spin–orbit coupling, which is strong on W, and can change which is lowest.", "r²SCAN+U can choose the wrong magnetic order, or give one to a crystal that really has none.", "A U can give moments to a compound with one d electron that really has none, as it does the metal SrVO₃, and VO₂, whose ions really pair."], "caution": "Some of these results are doubtful; see the notes after them.", "structure": {"cell": {"a": 7.523, "b": 12.853, "c": 11.351, "beta": 90}, "sites": [["Ge", "2a", 0, 0, 0], ["Ge", "2a", 0.2133, 0, 0.2858], ["W", "2a", 0.5964, 0, 0.6249], ["W", "2a", 0.6061, 0, 0.9569], ["W", "2a", 0.6165, 0, 0.2925], ["W", "4b", 0.3498, 0.2405, 0.9592], ["W", "4b", 0.3707, 0.2584, 0.2936], ["W", "4b", 0.3815, 0.2609, 0.6267], ["O", "2a", 0.6029, 0, 0.4558], ["O", "2a", 0.606, 0, 0.1257], ["O", "2a", 0.617, 0, 0.7954], ["O", "4b", 0.1105, 0.2203, 0.9606], ["O", "4b", 0.1124, 0.2204, 0.2922], ["O", "4b", 0.1163, 0.2122, 0.6268], ["O", "4b", 0.2899, 0.3946, 0.6228], ["O", "4b", 0.3007, 0.3943, 0.291], ["O", "4b", 0.3262, 0.403, 0.9665], ["O", "4b", 0.3614, 0.256, 0.7947], ["O", "4b", 0.3636, 0.2492, 0.126], ["O", "4b", 0.3665, 0.25, 0.4586], ["O", "4b", 0.3947, 0.0973, 0.2906], ["O", "4b", 0.4199, 0.1054, 0.9574], ["O", "4b", 0.4366, 0.109, 0.6292]], "relaxed_in": "r²SCAN+U (U = 3 eV on W)", "before_relaxation": {"source": "a calculated one from the Materials Project", "space_group": "C2/m", "cell": {"a": 7.598, "b": 13.159, "c": 11.59, "beta": 90.06}, "sites": [["Ge", "4i", 0.3974, 0, 0.66], ["W", "2a", 0, 0, 0], ["W", "4e", 0.25, 0.25, 0], ["W", "4i", 0.0046, 0, 0.3325], ["W", "8j", 0.249, 0.2571, 0.6671], ["O", "2c", 0, 0, 0.5], ["O", "4f", 0.25, 0.25, 0.5], ["O", "4g", 0, 0.2849, 0], ["O", "4i", 0.0013, 0, 0.8301], ["O", "8j", 0.0011, 0.2818, 0.6656], ["O", "8j", 0.1773, 0.1076, 0.001], ["O", "8j", 0.1907, 0.1061, 0.3347], ["O", "8j", 0.2153, 0.0974, 0.6643], ["O", "8j", 0.2488, 0.2478, 0.831]]}}, "values": {"formation_energy_eV_per_atom": -2.051, "energy_above_hull_meV_per_atom": 55, "band_gap_eV": 0.0, "states_at_fermi_level_per_eV_per_atom": 0.12, "unenhanced_sommerfeld_coefficient_mJ_per_K2_per_mol_of_atoms": 0.28, "density_g_per_cm3": 6.75, "volume_Å3_per_atom": 14.44, "magnetic_order": "ferrimagnetic", "kind_of_order_is_decided_in_this_method": false, "net_moment_μB_per_formula_unit": 0.13, "band_gap_with_spin_orbit_eV": 0.0, "dimensions_of_bonding": 3, "is_polar": true, "nearest_neighbours_Å": {"W–O": 1.8, "Ge–O": 1.85}, "neighbours": {"Ge1 and Ge2": "2 O at 1.85 Å (85° apart)", "W1, W4, W5 and W6": "6 O at 1.80 to 2.10 Å [WO₆ octahedron, uneven bonds, angles 80 to 101°]", "W2 and W3": "6 O at 1.84 to 2.09 Å [WO₆ octahedron, uneven bonds, angles 74 to 99°]", "O1, O2, O3, O4, O5, O7, O10, O11 and O12": "2 W at 1.82 to 2.02 Å (155 to 178° apart)", "O6": "2 W at 1.80 and 2.09 Å (152° apart)", "O8, O14 and O15": "2 W at 1.82 to 2.00 Å (151° apart)", "O9 and O13": "1 Ge at 1.85 Å and 2 W at 2.08 to 2.10 Å"}, "shortest_distances_of_other_pairs_Å": {"Ge–W": 3.0, "Ge–Ge": 3.62, "W–W": 3.64}, "lowest_mixture_of_other_formulas": [{"formula": "W17O47", "space_group": "P2/m", "share_of_atoms": 0.892, "formation_energy_eV_per_atom": -2.182, "structure_is_from": "the Materials Project"}, {"formula": "GeO2", "space_group": "P4_2/mnm", "share_of_atoms": 0.084, "formation_energy_eV_per_atom": -1.917, "structure_is_from": "the Materials Project"}, {"formula": "Ge", "share_of_atoms": 0.025}], "energy_above_that_mixture_meV_per_atom": 55}, "notes_on_the_results": {"notes": ["The crystal's relaxation began in space group C2/m with 38 atoms in the primitive cell, and didn't keep that symmetry.", "Through its 6 O, each W shares corners with 6 W (W–O–W 132 to 178°). That count leaves out Ge.", "Another structure of this formula, one from the Materials Project in space group C2/m, is level with the crystal, and has nearly the same volume.", "The magnetic order is undecided, since the lowest states are too close to rank with confidence.", "Occupations of the d shells' natural orbitals, out of 1 for each spin, with U = 3 eV on W: W1, majority 0.39, 0.37 × 3, 0.32 and minority 0.37 × 2, 0.36 × 2, 0.32; W6, 0.38, 0.37 × 2, 0.36, 0.32 in both spins; W3, majority 0.91, 0.38, 0.37, 0.35, 0.32 and minority 0.35, 0.32, 0.30, 0.29, 0.16; W2, majority 0.92, 0.37, 0.36, 0.35, 0.32 and minority 0.35, 0.32, 0.31, 0.30, 0.15. Other sites are left out.", "The electrons with a U may settle in several states, and this is the lowest that a search found in this cell.", "Its Fermi level lies about 0.7 eV above a gap of about 0.3 eV, with 2 electrons between them for every 38 atoms.", "Its states at the Fermi level have no value with spin–orbit coupling, since the ground state and the further runs with it and without it don't all have the same net moment, which may or may not be the coupling's doing.", "The crystal comes out as a metal with its U, which suits insulators: a U favours moments, and an order of charges or orbitals that would open a gap can be missed."]}, "run_times": {"relaxation_and_ground_state": ["The learned potential PET-MAD, first guess at the structure, which DFT may not use (38 atoms): 18 s on 4 vCPUs (AMD EPYC).", "r²SCAN+U single point, 15 runs: from 37 s (38 atoms, 18 k-points, spin-polarised) to 4.9 min (38 atoms, 45 k-points, spin-polarised, light settings) on 4 vCPUs, summing to 24 min.", "r²SCAN+U single point (38 atoms, 180 k-points, spin-polarised): 77 s on 16 vCPUs (AMD EPYC).", "r²SCAN+U search for the lowest filling of the orbitals, 3 runs (38 atoms, 8 k-points, spin-polarised, light settings): 48 s to 8.3 min each on 4 vCPUs, summing to 14 min.", "r²SCAN+U relaxation (38 atoms, 75 k-points, spin-polarised, 13 steps): 1.9 min on 16 vCPUs (AMD EPYC).", "r²SCAN+U single point, 16 runs: from 47 s (38 atoms, 48 k-points, spin-polarised, light settings) to 7.3 min (38 atoms, 45 k-points, spin-polarised, light settings) on 4 vCPUs, summing to 38 min.", "r²SCAN+U single point, 21 runs (spin-polarised): from 32 s (38 atoms, 48 k-points, light settings) to 18 min (38 atoms, 180 k-points) on 16 vCPUs, summing to 52 min.", "r²SCAN+U single point, 3 runs (76 atoms, 24 k-points, spin-polarised, light settings): 98 s to 8.2 min each on 16 vCPUs, summing to 13 min.", "r²SCAN+U relaxation, 9 runs: from 46 s (38 atoms, 75 k-points, 7 steps) to 19 min (76 atoms, 45 k-points, spin-polarised, 12 steps) on 16 vCPUs, summing to 77 min.", "r²SCAN+U relaxation (76 atoms, 45 k-points, spin-polarised, 13 steps): 21 s on one H100 GPU.", "r²SCAN+U single point with band energies (38 atoms, 180 k-points, bands at 148 k-points, spin-polarised): 3.3 min on 16 vCPUs (AMD EPYC).", "r²SCAN+U single point with density of states (38 atoms, 45 k-points, 360-point k-mesh for the density of states, spin-polarised): 14 s on one H100 GPU.", "r²SCAN+U+SOC single point with density of states (38 atoms, 45 k-points, 360-point k-mesh for the density of states): 9.5 min on 16 vCPUs (AMD EPYC).", "Together these used 47 vCPU-hours and 35 s of an H100."]}}